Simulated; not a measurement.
{"formula": "K2NpSnBr8", "space_group": "P2/m", "property": "Bader charges", "method": {"name": "r²SCAN+U (U = 1 eV on Np), with Bader's analysis of the density", "program": "our DFT code", "known_error": "In our tests on over 100 crystals, our DFT code's and VASP's mean charges of an element differed by 0.01 e in the median, and by about 0.3 e at most, in perchlorates, where our DFT code's match a calculation with all the electrons."}, "notes": ["Sites are numbered by element in the order of the structure's list, and are given only where an element's atoms differ by 0.05 e or more.", "A Bader charge is not an oxidation state: in a salt it's usually smaller, and in an alloy it also counts how the atoms share the space.", "Our own script averages the atoms' charges, and gives any maximum of the density on a bond between two like atoms of a non-metal or metalloid to those atoms.", "The values leave out spin–orbit coupling.", "The remaining notes are on the crystal's structure and ground state.", "The ground state's moments on neptunium are the spins alone, without the orbital moments that spin–orbit coupling brings. The real moments on neptunium, and their order, may be quite different, or they may vanish.", "r²SCAN+U can choose the wrong magnetic order, or give one to a crystal that really has none."], "caution": "The crystal's structure or ground state is in some doubt; see the notes after the results.", "structure": {"cell": {"a": 6.833, "b": 9.016, "c": 7.565, "beta": 91.71}, "sites": [["K", "2i", 0, 0.2539, 0], ["Np", "1g", 0.5, 0, 0.5], ["Sn", "1h", 0.5, 0.5, 0.5], ["Br", "2m", 0.2809, 0, 0.188], ["Br", "2n", 0.2634, 0.5, 0.184], ["Br", "4o", 0.2687, 0.2284, 0.6306]], "relaxed_in": "r²SCAN+U (U = 1 eV on Np)", "starting_structure": "a calculated one from the Alexandria database"}, "values": {"mean_charges_e": {"K": 0.86, "Np": 2.18, "Sn": 1.24, "Br": -0.64}, "charges_of_unlike_sites_e": {"Br1": -0.64, "Br2": -0.72, "Br3": -0.61}, "mean_basin_volumes_Å3": {"K": 22.7, "Np": 19.8, "Sn": 24.9, "Br": 44.1}}, "ground_state": {"method": "r²SCAN+U", "program": "our DFT code", "energy_above_hull_meV_per_atom": 94, "magnetic_order": "ferromagnetic", "kind_of_order_is_decided_in_this_method": false}, "notes_on_the_results": {"notes": ["The basins leave out 5% of the cell, where the density is under 0.001 electrons per bohr³.", "The remaining notes are on the crystal's structure and ground state.", "The magnetic order is undecided, since the lowest states are too close to rank with confidence."]}, "run_times": {"this_property": ["Our DFT code, r²SCAN+U single point with Bader charges (12 atoms, 90 k-points, spin-polarised): 53 s on 16 vCPUs (Intel Xeon)."]}}